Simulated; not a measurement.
{"reaction": "AsH2Cl → AsH2 + Cl", "what": "Loss of Cl from chloroarsine as a radical, in the gas", "about": "Each species is calculated as one uncharged molecule in vacuum, in its lowest form found, whatever its form in a real solid, liquid or vapour. Molecules are chosen to fill series, and some have never been made.", "series": ["Loss of Cl from MH2Cl as a radical, in the gas", "Loss of X from AsH2X as a radical, in the gas", "Loss of Cl from AsClZ2 as a radical, in the gas"], "method": {"program": "The DFT code, in Gaussian basis sets, with all electrons and scalar relativity (X2C).", "structures": "Shapes, conformers and spins were searched with the learned potential OrbMol-v2. The lowest few of each spin were then relaxed in PBE0-D3(BJ), which also gave the harmonic vibrations. That used x2c-TZVPPall on C and H, and the energies' basis on other atoms.", "energies": "Single points on those structures, each with a search for lower electronic states, in x2c-TZVPPall (quadruple zeta from K on) with added diffuse functions, and with no counterpoise correction. Open shells are unrestricted, and so is a singlet where that lowers it. Each species has the spin that is lowest in ωB97M-V, which is the main method. ωB97M(2) is a double hybrid.", "CCSD(T)": "On restricted Hartree–Fock orbitals, in x2c-TZVPPall, plus MP2's change on going to x2c-QZVPPall with added diffuse functions. Hf to Hg instead have cc-pwCVTZ-PP and cc-pwCVQZ-PP, with core potentials. The valence is correlated, with any shells just under it, and the rest is frozen. It isn't extrapolated to a complete basis.", "thermal_terms": "An ideal gas at 1 bar, of rigid rotors with PBE0-D3(BJ)'s unscaled harmonic vibrations. The entropy of modes under about 100 cm⁻¹ is damped by Grimme's formula. Only one conformer counts, so entropies and free energies of floppy molecules are rough. All the methods share these terms, and the spin–orbit shift.", "charges_and_bond_orders": "Intrinsic charges and spin populations come from the DFT code's own form of intrinsic atomic orbitals, and bond orders are Wiberg–Mayer indices in similar orbitals.", "spin_orbit_coupling": "Only degenerate radicals' first-order lowering is counted, from their PBE0 orbitals, or for a free atom from the DFT code's built-in PBE atom."}, "check_against_measurements": "On 36 measured main-group bond enthalpies (nearly all to H, halogens or alkyls, and none of them to Ga or In), ωB97M-V is off by a mean of 10 kJ/mol (3.1%), and passes the marks that were set beforehand. Its changes between like molecules are 18% off, and 40 of the 40 clear ones have the right sign. The other methods' mean errors are PBE0-D3(BJ) 4.7% on 39, r²SCAN-D4 5.4% on 39, ωB97M(2) 3.3%, CCSD(T) 3.3% on 38. Cases that the two ωB97M functionals were probably fitted to don't count for those.", "check_of_the_search": "Of 139 random reactions that were searched again, with 2.5 times the effort and other random starts, 0 of 263 species and 2 of 32 saddles came out over 4 kJ/mol lower. The largest fall in a barrier was 41 kJ/mol (13%). The reaction enthalpies moved by a mean of 0.1 kJ/mol (0.04%). That leaves out 1 whose repeat hadn't ended.", "products_less_reactants": {"enthalpy_at_298_K_kJ_per_mol": {"ωB97M-V": 307.2, "PBE0-D3(BJ)": 309.2, "r²SCAN-D4": 305.9, "ωB97M(2)": 307.2, "CCSD(T)": 297.2}, "agreement": "The 5 values agree on its sign. They span 12 kJ/mol, or 4% of ωB97M-V's.", "its_parts_kJ_per_mol": {"ωB97M-V electronic energy": 317.2, "spin–orbit shift": -3.7, "PBE0-D3(BJ) zero-point energy": -11.3, "heating to 298 K": 5.0}, "PBE0-D3(BJ)_entropy_at_298_K_J_per_mol_K": 122, "ωB97M-V_Gibbs_energy_at_1_bar_kJ_per_mol": {"298 K": 271, "500 K": 246, "700 K": 221}, "D3(BJ)_dispersion's_part_of_PBE0's_value_kJ_per_mol": 4.1}, "the_broken_bond_in_PBE0-D3(BJ)": {"ligand": "Cl", "distances_Å": {"As–Cl": 2.188}, "bond_order": 0.91, "relaxed_force_constant_N_per_m": 233, "ligand's_intrinsic_charge_e": -0.32, "ligand's_Bader_charge_e": -0.5, "electronic_energy_to_part_the_unrelaxed_fragments_kJ_per_mol": 319, "their_relaxation_afterwards_kJ_per_mol": {"the rest": 0, "the ligand": 0}}, "ceilings_on_the_rate": {"method": "A rough ceiling, as no path was searched: the equilibrium constant, times the rate at which the two products would rejoin if every collision of hard spheres 5 Å across did so, and at most kT/h. A barrier to rejoining, a change of spin or the need to line up makes the real rate lower, perhaps by powers of ten. It's the forward rate alone, in the high-pressure limit, so a small molecule at a reactor's pressure can be far slower, and a surface far faster. The rates aren't checked against measurements, and an error of 10 kJ/mol changes one 8-fold at 300 °C. The methods share their entropies, whose error can be tenfold too, and isn't in the spread.", "200 °C": {"log10_of_the_rate_per_s": {"ωB97M-V": -17.6, "PBE0-D3(BJ)": -17.9, "r²SCAN-D4": -17.5, "ωB97M(2)": -17.6, "CCSD(T)": -16.5}, "spread_across_methods_in_powers_of_ten": 1.3, "in_ωB97M-V": {"set_by": "the products' parting", "ΔH_kJ_per_mol": 308, "log10_of_the_prefactor_of_exp(−ΔH/RT)_per_s": 16.4}}, "300 °C": {"log10_of_the_rate_per_s": {"ωB97M-V": -11.7, "PBE0-D3(BJ)": -11.9, "r²SCAN-D4": -11.6, "ωB97M(2)": -11.7, "CCSD(T)": -10.8}, "spread_across_methods_in_powers_of_ten": 1.1, "in_ωB97M-V": {"set_by": "the products' parting", "ΔH_kJ_per_mol": 309, "log10_of_the_prefactor_of_exp(−ΔH/RT)_per_s": 16.4}}, "400 °C": {"log10_of_the_rate_per_s": {"ωB97M-V": -7.6, "PBE0-D3(BJ)": -7.7, "r²SCAN-D4": -7.5, "ωB97M(2)": -7.6, "CCSD(T)": -6.8}, "spread_across_methods_in_powers_of_ten": 0.9, "in_ωB97M-V": {"set_by": "the products' parting", "ΔH_kJ_per_mol": 309, "log10_of_the_prefactor_of_exp(−ΔH/RT)_per_s": 16.4}}}, "species": [{"species": "AsH2Cl", "name": "chloroarsine", "formula": "H2AsCl", "spin": "singlet", "starts_relaxed": {"by the learned potential": 16, "by DFT, until clearly higher": 3}, "in_PBE0-D3(BJ)": {"bonds_to_the_centre": [{"ligand": "H", "count": 2, "distances_Å": {"As–H": 1.523}, "bond_order": 0.97, "relaxed_force_constant_N_per_m": 278, "ligand's_intrinsic_charge_e": -0.01}, {"ligand": "Cl", "count": 1, "distances_Å": {"As–Cl": 2.188}, "bond_order": 0.91, "relaxed_force_constant_N_per_m": 233, "ligand's_intrinsic_charge_e": -0.32}], "angles_degrees": {"Cl–As–H": [95], "H–As–H": [91]}, "centre's_charge_e": {"intrinsic": 0.34, "Bader": 1.01}, "dipole_moment_D": 1.95, "highest_filled_level_eV": -7.9, "orbital_gap_eV": 6.37, "zero_point_energy_kJ_per_mol": 43.5, "entropy_at_298_K_J_per_mol_K": 269, "strongest_harmonic_infrared_bands_[cm⁻¹,km/mol]": [[405, 41], [760, 14], [996, 14], [2176, 87], [2190, 90]], "atoms_Å": "As 0.000 0.000 0.000; H -0.745 1.063 0.797; H 0.137 0.950 -1.182; Cl 1.963 0.459 0.849"}}, {"species": "AsH2", "name": "arsenic dihydride", "formula": "H2As", "spin": "doublet", "⟨S²⟩_in_ωB97M-V": 0.753, "starts_relaxed": {"by the learned potential": 8, "by DFT, until clearly higher": 3}, "in_PBE0-D3(BJ)": {"bonds_to_the_centre": [{"ligand": "H", "count": 2, "distances_Å": {"As–H": 1.523}, "bond_order": 1.0, "relaxed_force_constant_N_per_m": 280, "ligand's_intrinsic_charge_e": -0.01}], "angles_degrees": {"H–As–H": [91]}, "centre's_charge_e": {"intrinsic": 0.02, "Bader": 0.55}, "centre's_intrinsic_spin_population": 1.05, "dipole_moment_D": 0.19, "highest_filled_level_eV": -6.86, "orbital_gap_eV": 3.76, "zero_point_energy_kJ_per_mol": 32.2, "entropy_at_298_K_J_per_mol_K": 225, "strongest_harmonic_infrared_bands_[cm⁻¹,km/mol]": [[1001, 18], [2181, 99], [2194, 110]], "atoms_Å": "As 0.000 0.000 0.000; H -0.343 -0.314 1.450; H 1.233 -0.890 0.081"}}, {"species": "Cl", "name": "chlorine atom", "formula": "Cl", "smiles": "[Cl]", "spin": "doublet", "⟨S²⟩_in_ωB97M-V": 0.752}], "run_times": ["search over shapes, conformers and spins, with the learned potential OrbMol-v2, 2 runs (3 to 4 atoms): 10 to 13 s each on 4 vCPUs (AMD EPYC).", "PBE0-D3(BJ) relaxations and vibrations, in the DFT code, 3 runs (1 to 4 atoms): 5 to 40 s each on 4 vCPUs (AMD EPYC, Intel Xeon).", "single points in four functionals, with PBE0's charges and bond orders, in the DFT code, 3 runs (1 to 4 atoms): 7 to 12 s each on 4 vCPUs (AMD EPYC, Intel Xeon).", "CCSD(T) in a triple-zeta basis, and MP2 in a quadruple-zeta one, in the DFT code, 3 runs (1 to 4 atoms): 4 to 6 s each on 4 vCPUs (AMD EPYC).", "PBE0-D3(BJ) single points of the two unrelaxed fragments, in the DFT code (3 atoms): 5 s on 4 vCPUs (AMD EPYC)."]}